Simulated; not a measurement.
{"formula": "Cs2ZnSiO4", "space_group": "Cmc2_1", "property": "electric field gradients and quadrupole couplings", "method": {"name": "r²SCAN", "program": "dft", "known_error": "In our tests on 74 crystals, 83 quadrupole couplings of various elements lay typically 10% from the measured ones, and within 25% four times in five, though small ones can be far off."}, "notes": ["The gradients are for atoms at rest. Vzz is the tensor's principal value of largest size. A coupling is the size of eQVzz/h, for the isotope's tabulated quadrupole moment Q (Stone, IAEA, INDC(NDS)-0833, 2021). A site's number counts its element's sites in the structure's order.", "The remaining notes are on the crystal's structure and ground state.", "The gap in r²SCAN is typically 20 to 30% too narrow, by our tests."], "caution": "Some of these results are doubtful; see the notes after them.", "values": {"sites": {"Cs1": {"Vzz_1e21_V_per_m2": 9.02, "asymmetry": 0.19, "isotope": "133Cs", "quadrupole_coupling_size_MHz": 0.748, "highest_NQR_line_MHz": 0.16}, "Cs2": {"Vzz_1e21_V_per_m2": 6.07, "asymmetry": 0.35, "isotope": "133Cs", "quadrupole_coupling_size_MHz": 0.504, "highest_NQR_line_MHz": 0.107}, "Zn": {"Vzz_1e21_V_per_m2": 7.67, "asymmetry": 0.01, "Vzz_axis": "at 88° to its shortest bond (to O)", "isotope": "67Zn", "quadrupole_coupling_size_MHz": 22.6, "highest_NQR_line_MHz": 6.79}, "Si": {"Vzz_1e21_V_per_m2": 0.88, "asymmetry": 0.54}, "O1": {"Vzz_1e21_V_per_m2": 4.41, "asymmetry": 0.99, "isotope": "17O", "quadrupole_coupling_size_MHz": 2.73, "highest_NQR_line_MHz": 0.723}, "O2": {"Vzz_1e21_V_per_m2": -4.68, "asymmetry": 0.77, "isotope": "17O", "quadrupole_coupling_size_MHz": 2.9, "highest_NQR_line_MHz": 0.795}, "O3": {"Vzz_1e21_V_per_m2": 7.03, "asymmetry": 0.43, "isotope": "17O", "quadrupole_coupling_size_MHz": 4.35, "highest_NQR_line_MHz": 1.26}}}, "structure": {"cell": {"a": 5.831, "b": 12.522, "c": 8.102}, "sites": [["Cs", "4a", 0, 0.0745, 0], ["Cs", "4a", 0, 0.408, 0.1435], ["Zn", "4a", 0, 0.208, 0.4181], ["Si", "4a", 0, 0.3008, 0.7059], ["O", "4a", 0, 0.1718, 0.6634], ["O", "4a", 0, 0.3552, 0.5197], ["O", "8b", 0.2277, 0.339, 0.8077]], "relaxed_in": "r²SCAN", "starting_structure": "a guess, made by putting other elements into another crystal's structure, and relaxing or resizing it with learned potentials"}, "ground_state": {"method": "r²SCAN", "program": "dft", "energy_above_hull_meV_per_atom": 0, "magnetic_order": "none"}, "notes_on_the_results": {"notes": ["Among the atoms of Zn, Vzz lies along 2 different directions.", "Where the asymmetry is near 1, Vzz's sign and axis say little."]}, "run_times": {"this_property": ["r²SCAN single point with electric field gradients (16 atoms, 160 k-points): 49 s on 4 vCPUs (Intel Xeon)."]}}